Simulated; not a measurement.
{"formula": "Y5Pd4Al", "space_group": "P4/mmm", "property": "orbital make-up of the electronic states", "method": {"name": "r²SCAN, with Löwdin's projections of the states", "program": "our DFT code", "known_error": "In our tests on 61 crystals, our DFT code and VASP agreed within 0.05 eV on a centre and 1 point on a share nine times in ten, but another choice of orbitals often changes a share by 10 to 60% of itself, and typically moves a centre by 0.1 eV, or by 0.3 for an early metal's d and 0.7 for a metal's p."}, "notes": ["Our DFT code projects the states on free atoms' orbitals, made orthogonal by Löwdin's method, and our own script averages over energy, so counts and shares are approximate.", "A shell's centre is the mean energy of the middle 80% of its filled states, over all its element's atoms, and its marks are the means around their 10% and 90% points. Its count includes its share of the bonds, so a formally empty shell has one too.", "Energies are from the Fermi level, and states are counted down to −12 eV, or −17 for Y 4d and Al 3p. A shell may have gaps between its marks, so its centre is a mean and needn't be a level. Weight in a distant band can pull a mark far out, and the centre too.", "Densities of states are of both spins, and are converged to about 5%, except beside narrow peaks and in dips. Those at the Fermi level are averaged over about 0.1 eV, so beside a steep edge they take in its tail.", "The rest of the states lies in shells that aren't named, such as most elements' outer s, or in no orbital, as between the atoms. Most metals' empty p shells aren't projected on, so their neighbours' counts and shares take in part of that weight.", "The d shell of Y is wide enough to take in part of the neighbours' states, so its weight in the filled states and at the Fermi level can be too high."], "values": {"filled_shells": {"Y 4d": {"electrons_per_atom": 2.0, "centre_eV": -2.32, "lower_mark_eV": -4.3, "upper_mark_eV": -0.3}, "Pd 4d": {"electrons_per_atom": 9.3, "centre_eV": -3.38, "lower_mark_eV": -4.1, "upper_mark_eV": -2.4}, "Al 3p": {"electrons_per_atom": 2.3, "centre_eV": -1.95, "lower_mark_eV": -4.7, "upper_mark_eV": -0.4}}, "states_at_the_fermi_level_per_eV_per_atom": 0.54, "mean_states_per_eV_per_atom_in_ranges_from_the_fermi_level": {"−1.5 to 0 eV": 0.5, "−0.3 to 0 eV": 0.54, "0 to 0.3 eV": 0.51, "0 to 1.5 eV": 0.85}, "shares_at_the_fermi_level_percent": {"Y 4d": 61, "Pd 4d": 12, "Al 3p": 5, "the rest": 22}, "states_at_the_fermi_level_per_eV_per_atom_of_its_element": {"Y 4d": 0.66, "Pd 4d": 0.17, "Al 3p": 0.26}}, "structure": {"cell": {"a": 3.505, "c": 17.806}, "sites": [["Y", "1a", 0, 0, 0], ["Y", "2g", 0, 0, 0.1969], ["Y", "2g", 0, 0, 0.3921], ["Pd", "2h", 0.5, 0.5, 0.0985], ["Pd", "2h", 0.5, 0.5, 0.2964], ["Al", "1d", 0.5, 0.5, 0.5]], "relaxed_in": "r²SCAN", "starting_structure": "a calculated one from the Alexandria database"}, "ground_state": {"method": "r²SCAN", "program": "our DFT code", "energy_above_hull_meV_per_atom": 36, "magnetic_order": "none"}, "notes_on_the_results": {"notes": ["Within 1.5 eV of the Fermi level the density of states, per eV and atom and averaged over about 0.1 eV, is highest (1.36) at +1.30 eV. Within 1.5 eV of the Fermi level it is lowest (0.37) at −1.15 eV."]}, "run_times": {"this_property": ["Our DFT code, r²SCAN single point with density of states (10 atoms, 300 k-points, 1,444-point k-mesh for the density of states): 20 s on 16 vCPUs (AMD EPYC)."]}}